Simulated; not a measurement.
{"title": "On fluorinated bixbyite Y₂O₃(111), with 3.1 F per nm², one Y atom takes 2 Cl in exchange for the surface's halide", "sort": "ligand exchange", "process": "A model of a step in thermal atomic layer etching. Materials and reagents are varied systematically, so this pair needn't be a known or workable etch.", "surface": "fluorinated bixbyite Y₂O₃(111), with 3.1 F per nm². The reacting atom is one of the top Y atoms, chosen for its bonds to F. It starts with 3 O and 3 F as neighbours, of which no F is terminal.", "notation": "Each energy is that of its equation's right side less the left, so it's negative where energy is released. What isn't in square brackets is a gas.", "series": [{"series": "On fluorides and fluorinated surfaces, a metal atom takes 2 Cl in exchange for the surface's halide", "what_changes": "the surface", "here": "fluorinated bixbyite Y₂O₃(111), with 3.1 F per nm²"}, {"series": "On fluorinated bixbyite Y₂O₃(111), with 3.1 F per nm², one Y atom takes 2 of an anionic ligand in exchange for the surface's halide", "what_changes": "the ligand", "here": "Cl"}, {"series": "On fluorinated bixbyite Y₂O₃(111), with 3.1 F per nm², one Y atom takes one Cl after another", "what_changes": "their number", "here": 2}], "method": {"slab": "The slab was cut from the bulk crystal, with 3 trilayers, of which the lowest is held. Some of the top layer's O were each exchanged for two F, at places that were sought with the learned potential PET-MAD and ranked in r²SCAN+rVV10. Its back has the same ending, which is held too. For this record DFT relaxed all but the 43 held atoms of the slab's 126 (Y₄₈O₆₆F₁₂), in a periodic cell of 14.97 by 14.97 Å at 120° (1.94 nm²) that is 27.5 Å high.", "dft": "Plane-wave PAW DFT in our DFT code, with a cutoff of 570 eV (around which the plane waves fade out), the Γ point alone, Gaussian smearing of 0.02 eV and a dipole correction. Each gas is one molecule in a box, at the same cutoff. Structures were converged on r²SCAN+rVV10's own forces, to 0.03 eV/Å unless a doubt says otherwise, by our optimiser, in which a learned potential only chooses the next point. Each energy is then a single point with a search for lower electronic states, magnetic ones included. The values in HSE06-D3(BJ), rev-vdW-DF2, RPBE and ωB97M-V are such single points on r²SCAN+rVV10's structures, and not those methods' own minima or saddles. RPBE has no dispersion term, so can put a state that dispersion binds, as it does a large adsorbed molecule, far too high.", "search": "Each changed surface was searched with the potential PET-MAD-S 1.6, learned from r²SCAN without spin, with D3(BJ) added, in 144 to 528 relaxations from random starts, short hot dynamics, ligands placed anew and hops of anions. Only forms in which every ligand is whole and bonded to the reacting atom, and no other metal atom has moved by over 1.6 Å, were counted. Those counts include a deeper search, from new starts and with more moves of anions, for the surface with 2 Cl on its Y atom and 2 F fewer and the surface without its Y atom and 3 F. The vacancy was also searched without the limit on moves, which found nothing over 0.1 eV below the given form. More starts were then made from these states' forms and their relatives' (with other ligands, or more or fewer, on this slab or a like one), and most were first relaxed and ranked with a second learned potential. Such a start led DFT to the given form of [the surface without its Y atom and 3 F]. This record's counts and times leave out that ranking, and the starts that weren't kept. Molecules' shapes and spins were searched with the learned potential OrbMol-v2. DFT relaxed the lowest one or few of each, and its own lowest is given. A lower form may exist."}, "known_errors": ["This sort missed our check against the temperatures at which chlorosilanes and TiCl₄ begin to etch fluoride powders, which tests only an order. Over 17 cases, the energy of an atom's whole removal from one flat face in r²SCAN+rVV10 put 28 of 38 like pairs (74%) in the measured order, where the mark was 75% and chance gives 50%. Those cases rest on seven slabs, and no other ligand or sort of surface was tested.", "A search with twice the effort and another seed led DFT to a form of one of the changed surfaces over 0.1 eV lower in 11 of 46 repeated cases (by up to 1.33 eV). Those repeats were made without any deeper search. On halides, slabs with 1.5 to 2.1 times the atoms changed 12 cases' energies by 0.076 eV on average (2.1% of their mean size), and by at most 0.22. VASP, on the same structures and where it found the same total moments, changed 26 cases' energies by 0.035 eV on average (1.3% of their mean size), and by at most 0.18. A finer k-mesh changed 24 cases' energies by 0.007 eV on average (0.2% of their mean size), and by at most 0.08.", "With two or more ligands on the atom, one search alone can miss a far lower form. ", "Molecules and crystals passed our check of the changes between like cases, against measured or tabulated enthalpies, which include the vibrations that these energies lack. r²SCAN+rVV10's mean errors, with their shares of the enthalpies' mean size, were 0.17 eV (5%) for 19 sublimations of halides, 0.10 eV (9%) for 13 gaseous dimers and adducts, 0.31 eV (33%) for 9 gas reactions that each exchange two to four F for Cl (half of it from InF₃ alone) and 0.33 eV (35%) for 4 reactions that form gaseous acetylacetonates. In the first two groups its values mostly lie above the enthalpies. On r²SCAN+rVV10's structures the four shares were 4, 8, 50 and 52% in HSE06-D3(BJ); 11, 10, 39 and 46% in rev-vdW-DF2; 43, 42, 41 and 53% in RPBE; 4, 5, 35 and 24% in ωB97M-V.", "Energies are electronic ones, extrapolated to no smearing, with no zero-point, thermal or entropy terms and no spin–orbit coupling. They hold for this slab and coverage, and the slab's size wasn't varied for this case.", "These are differences between minima. No barrier was calculated, nor any decomposition of the ligands, and each gas is the one written molecule, though some would condense or form larger ones."], "values": [{"quantity": "energy to take up the last ligand from its acid", "definition": "[the surface with 1 Cl on its Y atom and 1 F fewer] + HCl → [the surface with 2 Cl on its Y atom and 2 F fewer] + HF", "eV": {"r²SCAN+rVV10": 0.06, "HSE06-D3(BJ)": -0.11, "rev-vdW-DF2": 0.1, "RPBE": 0.24, "ωB97M-V": 0.04}, "agreement": "The 4 methods with dispersion disagree on the sign, and span 0.21 eV. RPBE, without dispersion, has the same sign as r²SCAN+rVV10."}, {"quantity": "energy for the atom to leave with its ligands", "definition": "[the surface with 2 Cl on its Y atom and 2 F fewer] → [the surface without its Y atom and 3 F] + YFCl₂", "eV": {"r²SCAN+rVV10": 8.55, "HSE06-D3(BJ)": 8.52, "rev-vdW-DF2": 7.7, "RPBE": 5.56, "ωB97M-V": 8.86}, "agreement": "The 4 methods with dispersion agree on the sign, and span 1.16 eV, or 14% of r²SCAN+rVV10's value. RPBE, without dispersion, has the same sign as r²SCAN+rVV10."}, {"quantity": "energy for the atom to leave as its plain halide", "definition": "[the starting surface] → [the surface without its Y atom and 3 F] + YF₃", "eV": {"r²SCAN+rVV10": 8.57, "HSE06-D3(BJ)": 8.31, "rev-vdW-DF2": 7.67, "RPBE": 5.84, "ωB97M-V": 8.84}, "agreement": "The 4 methods with dispersion agree on the sign, and span 1.17 eV, or 14% of r²SCAN+rVV10's value. RPBE, without dispersion, has the same sign as r²SCAN+rVV10."}, {"quantity": "energy of the whole removal from this site", "definition": "[the starting surface] + 2 HCl → [the surface without its Y atom and 3 F] + YFCl₂ + 2 HF", "eV": {"r²SCAN+rVV10": 8.61, "HSE06-D3(BJ)": 8.24, "rev-vdW-DF2": 7.84, "RPBE": 5.98, "ωB97M-V": 8.88}, "agreement": "The 4 methods with dispersion agree on the sign, and span 1.04 eV, or 12% of r²SCAN+rVV10's value. RPBE, without dispersion, has the same sign as r²SCAN+rVV10."}, {"quantity": "energy to take up the last ligand from another reagent", "definition": "[the surface with 1 Cl on its Y atom and 1 F fewer] + SiCl₄ → [the surface with 2 Cl on its Y atom and 2 F fewer] + SiFCl₃", "eV": {"r²SCAN+rVV10": -0.48, "HSE06-D3(BJ)": -0.55, "rev-vdW-DF2": -0.38, "RPBE": -0.22, "ωB97M-V": -0.48}, "agreement": "The 4 methods with dispersion agree on the sign, and span 0.17 eV, or 35% of r²SCAN+rVV10's value. RPBE, without dispersion, has the same sign as r²SCAN+rVV10."}, {"quantity": "energy of the whole removal from this site by that reagent", "definition": "[the starting surface] + 2 SiCl₄ → [the surface without its Y atom and 3 F] + YFCl₂ + 2 SiFCl₃", "eV": {"r²SCAN+rVV10": 7.52, "HSE06-D3(BJ)": 7.37, "rev-vdW-DF2": 6.88, "RPBE": 5.06, "ωB97M-V": 7.83}, "agreement": "The 4 methods with dispersion agree on the sign, and span 0.95 eV, or 13% of r²SCAN+rVV10's value. RPBE, without dispersion, has the same sign as r²SCAN+rVV10."}], "notes": ["In the search for the surface with 2 Cl on its Y atom and 2 F fewer, the learned potential met a form 0.85 eV below its own lowest, in which a ligand was no longer bonded to the reacting atom, and which DFT didn't calculate. That form was passed over, so the state may be metastable."], "states": {"about": "All of these are r²SCAN+rVV10's, unless a key names another method. An atom's number is its place in the cell, and a bonded neighbour is any atom within about 1.3 times the sum of the covalent radii. A slab's gap and edges are those of the whole thin slab at its k-points, surface states and underside included, so they aren't the material's own. Where a molecule has no bound empty level, its LUMO is a state of its box. The dipole is the whole cell's, and is positive where its positive end is on top. Numbers differ from state to state. Positions are those of the reacting atom, its ligands and their bonded neighbours, or of the atoms around a vacancy, with the vacuum along +z.", "each": [{"state": "the starting surface", "formula": "Y₄₈O₆₆F₁₂", "bonded_neighbours_Å": {"Y102": "O86 2.19, O85 2.19, O84 2.19, F121 2.33, F123 2.33, F122 2.33"}, "bonds_that_tie_it_to_the_surface_Å": {"Y102": [2.19, 2.19, 2.19, 2.33, 2.33, 2.33]}, "bader_charges_e": {"Y102": 2.26}, "gap_eV": {"r²SCAN+rVV10": 4.25, "HSE06-D3(BJ)": 5.17}, "band_edges_from_the_vacuum_eV": {"r²SCAN+rVV10": {"highest_filled": -6.06, "lowest_empty": -1.8}, "HSE06-D3(BJ)": {"highest_filled": -6.75, "lowest_empty": -1.59}}, "dipole_e_Å": 0.07, "positions_Å": "O84 9.13 14.06 12.33; O85 7.61 10.98 12.33; O86 5.71 13.84 12.33; Y102 7.48 12.96 13.26; F121 7.43 14.99 14.40; F122 9.27 11.99 14.40; F123 5.75 11.90 14.40"}, {"state": "the surface with 1 Cl on its Y atom and 1 F fewer", "formula": "Y₄₈O₆₆ClF₁₁", "bonded_neighbours_Å": {"Y102": "O84 2.16, O86 2.19, O85 2.19, F122 2.33, F121 2.33, Cl126 2.78"}, "bonds_that_tie_it_to_the_surface_Å": {"Y102": [2.16, 2.19, 2.19, 2.33, 2.33]}, "ligands'_bonds_to_metal_atoms_Å": ["Cl: Cl126–Y99 2.85, Cl126–Y102 2.78, Cl126–Y109 2.84"], "rise_from_its_starting_place_Å": -0.01, "bader_charges_e": {"Y102": 2.22, "Cl126": -0.79}, "gap_eV": {"r²SCAN+rVV10": 4.27, "HSE06-D3(BJ)": 5.19}, "dipole_e_Å": -0.08}, {"state": "the surface with 2 Cl on its Y atom and 2 F fewer", "formula": "Y₄₈O₆₆Cl₂F₁₀", "bonded_neighbours_Å": {"Y102": "O84 2.16, O85 2.17, O86 2.18, F121 2.33, Cl125 2.80, Cl126 2.80"}, "bonds_that_tie_it_to_the_surface_Å": {"Y102": [2.16, 2.17, 2.18, 2.33]}, "ligands'_bonds_to_metal_atoms_Å": ["Cl: Cl125–Y99 2.80, Cl125–Y102 2.80, Cl125–Y109 2.84", "Cl: Cl126–Y101 2.83, Cl126–Y102 2.80, Cl126–Y111 2.80"], "rise_from_its_starting_place_Å": 0.0, "bader_charges_e": {"Y102": 2.19, "Cl125": -0.79, "Cl126": -0.79, "sum over the ligands": -1.58}, "gap_eV": {"r²SCAN+rVV10": 4.29, "HSE06-D3(BJ)": 5.2}, "band_edges_from_the_vacuum_eV": {"r²SCAN+rVV10": {"highest_filled": -6.33, "lowest_empty": -2.04}, "HSE06-D3(BJ)": {"highest_filled": -7.03, "lowest_empty": -1.82}}, "dipole_e_Å": -0.22, "positions_Å": "O84 9.12 14.08 12.35; O85 7.59 10.97 12.34; O86 5.73 13.82 12.38; Y99 5.62 9.79 13.19; Y101 5.68 16.15 13.20; Y102 7.52 12.94 13.25; Y109 3.79 13.13 13.55; Y111 9.49 16.08 13.55; F121 9.31 11.97 14.38; Cl125 5.76 11.81 15.11; Cl126 7.43 15.02 15.12"}, {"state": "HCl", "formula": "HCl", "bonded_neighbours_Å": {"H1": "Cl2 1.28"}, "bader_charges_e": {"H1": 0.29, "Cl2": -0.29}}, {"state": "HF", "formula": "HF", "bonded_neighbours_Å": {"H1": "F2 0.92"}, "bader_charges_e": {"H1": 0.72, "F2": -0.72}}, {"state": "the surface without its Y atom and 3 F", "formula": "Y₄₇O₆₆F₉", "other_starts_relaxed_by_dft_lie_higher_by_eV": [0.17, 0.38, 0.61], "bonded_neighbours_Å": {"O85": "Y109 2.07, Y61 2.15, Y99 2.30", "O84": "Y110 2.07, Y59 2.15, Y100 2.30", "O86": "Y108 2.07, Y60 2.15, Y101 2.31", "F121": "Y109 2.23, Y100 2.24", "F122": "Y108 2.23, Y99 2.24", "F120": "Y110 2.23, Y101 2.24", "Y110": "O84 2.07, O117 2.23, O88 2.24, O92 2.28, F120 2.23", "Y108": "O86 2.07, O119 2.23, O89 2.23, O90 2.28, F122 2.23"}, "gap_eV": {"r²SCAN+rVV10": 3.64, "HSE06-D3(BJ)": 4.48}, "dipole_e_Å": 0.29, "positions_Å": "O84 9.35 14.15 12.23; O85 7.58 10.74 12.23; O86 5.52 13.98 12.23; Y108 4.05 13.18 13.46; Y110 9.39 15.81 13.46; F120 7.50 15.48 14.60; F121 9.66 11.68 14.60; F122 5.29 11.71 14.60"}, {"state": "YFCl₂", "formula": "YCl₂F", "bonded_neighbours_Å": {"Y1": "F2 1.96, Cl3 2.45, Cl4 2.46"}, "bader_charges_e": {"Y1": 2.22, "F2": -0.74, "Cl3": -0.74, "Cl4": -0.74}, "homo_lumo_gap_eV": {"r²SCAN+rVV10": 4.96, "HSE06-D3(BJ)": 5.59}, "positions_Å": "Y1 8.05 7.50 8.06; F2 8.16 6.62 6.31; Cl3 6.43 6.65 9.70; Cl4 9.56 9.38 8.53"}, {"state": "YF₃", "formula": "YF₃", "bonded_neighbours_Å": {"Y1": "F2 1.99, F4 1.99, F3 1.99"}, "bader_charges_e": {"Y1": 2.32, "F4": -0.77}}, {"state": "SiCl₄", "formula": "SiCl₄", "bonded_neighbours_Å": {"Si1": "Cl3 2.02, Cl2 2.02, Cl5 2.02, Cl4 2.02"}, "bader_charges_e": {"Si1": 3.03, "Cl5": -0.76}}, {"state": "SiFCl₃", "formula": "SiCl₃F", "bonded_neighbours_Å": {"Si1": "F2 1.57, Cl3 2.01, Cl4 2.01, Cl5 2.01"}, "bader_charges_e": {"Si1": 3.14, "F2": -0.86, "Cl5": -0.76}}]}, "run_times": ["r²SCAN+rVV10 relaxation in our DFT code, with the learned potential PET-MAD choosing the steps, 9 runs (122 to 126 atoms): 54 to 110 s each on 16 vCPUs (AMD EPYC, AMD EPYC 9755, Intel Xeon).", "r²SCAN+rVV10 single point in our DFT code, with a search for lower electronic states, 9 runs (122 to 126 atoms): 121 to 283 s each on 16 vCPUs (AMD EPYC, AMD EPYC 9755, Intel Xeon).", "search for low forms with the learned potential PET-MAD and D3(BJ), 7 runs (122 to 126 atoms): 1,256 to 3,190 s each on 16 vCPUs (AMD EPYC, Intel Xeon).", "search for low forms with the learned potential PET-MAD and D3(BJ) (126 atoms): 2,419 s on 32 vCPUs (AMD EPYC).", "rev-vdW-DF2 single point in our DFT code, with a search for lower electronic states, 4 runs (122 to 126 atoms): 57 to 305 s each on 16 vCPUs (AMD EPYC, AMD EPYC 9755, Intel Xeon).", "RPBE single point in our DFT code, with a search for lower electronic states, 4 runs (122 to 126 atoms): 79 to 165 s each on 16 vCPUs (AMD EPYC 9755, Intel Xeon).", "HSE06-D3(BJ) single point in our DFT code, with a search for lower electronic states, 2 runs (126 atoms): 20 to 28 s each on one H200.", "ωB97M-V single point in our DFT code, with a search for lower electronic states, 2 runs (126 atoms): 46 to 61 s each on one H200.", "HSE06-D3(BJ) single point in our DFT code, with a search for lower electronic states (126 atoms): 1,158 s on 16 vCPUs (Intel Xeon).", "ωB97M-V single point in our DFT code, with a search for lower electronic states (126 atoms): 2,196 s on 16 vCPUs (AMD EPYC).", "search for a molecule's low forms with the learned potential OrbMol-v2, 6 runs (2 to 5 atoms): 9 to 18 s each on 8 vCPUs (AMD EPYC, Intel Xeon).", "r²SCAN+rVV10 relaxation of a molecule in our DFT code, with the learned potential OrbMol-v2 choosing the steps, 6 runs (2 to 5 atoms): 12 to 28 s each on 16 vCPUs (AMD EPYC).", "r²SCAN+rVV10 single point of a molecule in our DFT code, with a search for lower electronic states, 6 runs (2 to 5 atoms): 31 to 54 s each on 8 vCPUs (AMD EPYC).", "rev-vdW-DF2 single point of a molecule in our DFT code, with a search for lower electronic states, 6 runs (2 to 5 atoms): 18 to 36 s each on 8 vCPUs (AMD EPYC).", "RPBE single point of a molecule in our DFT code, with a search for lower electronic states, 6 runs (2 to 5 atoms): 9 to 17 s each on 8 vCPUs (AMD EPYC).", "HSE06-D3(BJ) single point of a molecule in our DFT code, with a search for lower electronic states, 6 runs (2 to 5 atoms): 17 to 33 s each on 8 vCPUs (AMD EPYC).", "ωB97M-V single point of a molecule in our DFT code, with a search for lower electronic states, 6 runs (2 to 5 atoms): 60 to 103 s each on 8 vCPUs (AMD EPYC).", "HSE06-D3(BJ) single point in our DFT code, with a search for lower electronic states (122 atoms): 22 s on one H100.", "ωB97M-V single point in our DFT code, with a search for lower electronic states (122 atoms): 58 s on one H100."]}